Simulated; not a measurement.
{"formula": "Ba2Cr3As2O2", "space_group": "I4/mmm", "property": "surface energy and work function", "of": {"face": "(1 0 0)", "termination": "Ba2Cr3As2O2, with Ba2Cr3As2O2 at 2.04 Å beneath it as cut"}, "method": {"name": "r²SCAN on a slab", "program": "dft", "known_error": "In our r²SCAN tests on four faces of Fe and Ni, work functions were 0.25 to 1.0 eV too low, and Fe's mean surface energy matched measurement; other magnets' are untested."}, "notes": ["The slab was started in the crystal's magnetic order, and no other was tried at the face.", "The surface stress is rough: in our test on one face of a metal, it went from 0.8 to 1.9 N/m with the mesh and the thickness.", "The moments are sizes, for each element's outermost atoms, however deep those lie. Each is within a sphere whose radius is about 0.4 of its atom's shortest bond, so a change in that bond at the face changes the value by that alone.", "The slab is bare and stoichiometric. A learned potential (PET-OMat) chose its cut and starting positions, from which r²SCAN relaxed it. A reconstruction may have been missed, and no other thickness was tried.", "The remaining notes are on the crystal's structure and ground state.", "r²SCAN can give a metal moments that are too large, or that the real one lacks, and can choose the wrong order.", "r²SCAN's large moments on Cr made several metals' volumes over 5% too large in our tests.", "r²SCAN puts the magnetic metals Cr, Fe and Co too low in energy beside many of their compounds, so this crystal's energy above the hull may be too high."], "structure": {"cell": {"a": 4.089, "c": 20.642}, "sites": [["Ba", "4e", 0, 0, 0.4109], ["Cr", "2a", 0, 0, 0], ["Cr", "4d", 0, 0.5, 0.25], ["As", "4e", 0, 0, 0.1768], ["O", "4c", 0, 0.5, 0]], "relaxed_in": "r²SCAN", "starting_structure": "a calculated one from the Open Quantum Materials Database", "slab": {"atoms": 54, "thickness_A": 12.3, "surface_cell": {"a": 4.09, "b": 20.64, "gamma": 90.0}}}, "values": {"surface_energy_J_per_m2": 1.07, "work_function_eV": 3.18, "tensile_surface_stress_averaged_over_directions_N_per_m": 0.1, "outer_atoms_move_out_from_slab_middle_A": {"Ba": -0.21, "Cr": {"least": -0.36, "greatest": 0.08}, "As": 0.03, "O": {"least": -0.21, "greatest": 0.16}}, "moment_within_spheres_of_topmost_atoms_μB": {"Cr": 2.99}, "their_moment_within_spheres_in_the_crystal_μB": {"Cr": 3.06}}, "ground_state": {"method": "r²SCAN", "program": "dft", "energy_above_hull_meV_per_atom": 17, "magnetic_order": "antiferromagnetic"}, "notes_on_the_results": {"notes": ["The cut breaks 9.5 Ba–As (3.41 Å), 4.7 Ba–O (2.75 Å), 4.7 Cr–As (2.54 Å), 4.7 Cr–Cr (2.89 Å) and 2.4 Cr–O (2.04 Å) bonds per nm², for the two new faces together."]}, "run_times": {"this_property": ["The learned potential PET-OMat, first guess at the structure, which DFT may not use (18 atoms): 12 s on 4 vCPUs (AMD EPYC).", "The learned potential PET-OMat, screening and relaxations of candidate slabs, 5 runs: from 9 s (at most 96 atoms) to 2.6 min (at most 96 atoms, 12 faces) on 16 vCPUs, summing to 5.8 min.", "r²SCAN relaxation in a fixed cell, 3 runs (spin-polarised, cell with vacuum): from 54 s (18 atoms, 81 k-points, 5 steps) to 4.2 min (54 atoms, 18 k-points, 8 steps) on 16 vCPUs (AMD EPYC), summing to 7.5 min.", "r²SCAN single point, 6 runs (spin-polarised): from 46 s (18 atoms, 784 k-points) to 2.6 min (54 atoms, 42 k-points, cell with vacuum) on 16 vCPUs (AMD EPYC), summing to 9.7 min.", "r²SCAN relaxation in a fixed cell, unfinished (108 atoms, 14 k-points, spin-polarised, cell with vacuum): 8.2 h on 32 vCPUs (AMD EPYC).", "Together these used 269 vCPU-hours.", "These runs were for 4 cuts of its faces together."]}}